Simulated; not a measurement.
{"formula": "MgGe4V8O16F8", "space_group": "P1", "property": "refractive index and optical absorption", "method": {"name": "r²SCAN+U by independent particles, moved to HSE06's gap, without excitons, local fields, phonons or spin–orbit coupling", "program": "dft", "known_error": "We have no test on magnets, and in our tests on 54 other crystals with direct gaps over 1.2 eV, it missed the refractive index measured below the gap by 3% on average."}, "notes": ["HSE06 can hold up moments and open a false gap in a compound that is really a metal, as many with one d electron or a mixed valence are.", "The onsets share the error of HSE06's gap. In our tests on seven magnetic oxides of Ti or V, HSE06's gap was 0.9 to 2.2 eV wider than the measured one.", "The remaining notes are on the crystal's structure and ground state.", "In our tests on oxides, the gap in r²SCAN with a U missed measured ones by 0.5 eV on average, and was about as often too wide as too narrow.", "r²SCAN+U can choose the wrong magnetic order, or give one to a crystal that really has none."], "caution": "Some of these results are doubtful; see the notes after them.", "structure": {"cell": {"a": 5.035, "b": 8.959, "c": 9.518, "alpha": 89.77, "beta": 89.91, "gamma": 91.32}, "sites": [["Mg", "1a", 0.0084, 0.006, -0.0015], ["Ge", "1a", 0.0108, 0.3113, 0.1655], ["Ge", "1a", 0.2364, 0.7726, 0.0383], ["Ge", "1a", 0.5078, 0.7971, 0.5402], ["Ge", "1a", 0.7146, 0.2993, 0.6501], ["V", "1a", 0.0223, 0.9603, 0.7076], ["V", "1a", 0.0206, 0.6319, 0.732], ["V", "1a", 0.1999, 0.1368, 0.4653], ["V", "1a", 0.2087, 0.4675, 0.4692], ["V", "1a", 0.5147, 0.1464, 0.9661], ["V", "1a", 0.5224, 0.4558, 0.9656], ["V", "1a", 0.6883, 0.9635, 0.2368], ["V", "1a", 0.7238, 0.6374, 0.2325], ["O", "1a", 0.0552, 0.3041, 0.3468], ["O", "1a", 0.1572, 0.8022, 0.858], ["O", "1a", 0.312, 0.3005, 0.0738], ["O", "1a", 0.3187, 0.6419, 0.5988], ["O", "1a", 0.33, 0.9582, 0.5886], ["O", "1a", 0.3749, 0.9539, 0.0785], ["O", "1a", 0.4032, 0.2995, 0.5641], ["O", "1a", 0.4113, 0.6232, 0.0923], ["O", "1a", 0.5575, 0.7913, 0.3592], ["O", "1a", 0.6651, 0.3019, 0.833], ["O", "1a", 0.8177, 0.7979, 0.6308], ["O", "1a", 0.8298, 0.4657, 0.113], ["O", "1a", 0.8285, 0.1476, 0.1107], ["O", "1a", 0.8976, 0.1409, 0.5998], ["O", "1a", 0.9087, 0.458, 0.6028], ["O", "1a", 0.9146, 0.8042, 0.1147], ["F", "1a", 0.0105, 0.9867, 0.3593], ["F", "1a", 0.0427, 0.6179, 0.3548], ["F", "1a", 0.1868, 0.1093, 0.8418], ["F", "1a", 0.1975, 0.4879, 0.8461], ["F", "1a", 0.4926, 0.1167, 0.3397], ["F", "1a", 0.5255, 0.492, 0.3523], ["F", "1a", 0.7113, 0.6109, 0.8514], ["F", "1a", 0.7331, 0.9916, 0.8557]], "relaxed_in": "r²SCAN+U (U = 1 eV on V)", "starting_structure": "a calculated one from the Materials Project"}, "values": {"refractive_index_at_long_wavelengths": 1.97, "electronic_permittivity": 3.92, "refractive_index_at_589_nm": 2.35, "refractive_index_at_589_nm_by_polarisation": {"at 37° from a": 1.82, "at 45° from c": 2.17, "at 37° from b": 2.92}, "birefringence_at_long_wavelengths": 0.325, "birefringence_at_589_nm": 1.101, "abbe_number": null, "onset_of_direct_absorption_at_1_per_μm_eV": 1.86, "onset_above_band_gap_eV": 0.24, "onset_of_direct_absorption_at_10_per_μm_eV": 1.95, "direct_absorption_at_589_nm_per_μm": 17, "efficiency_of_an_ideal_solar_cell_0.5_μm_thick_by_direct_absorption_percent": 22.5}, "ground_state": {"method": "r²SCAN+U", "program": "dft", "energy_above_hull_meV_per_atom": 95, "magnetic_order": "antiferromagnetic"}, "notes_on_the_results": {"notes": ["Every transition is moved up by 1.05 eV, which makes the least direct gap 1.61 eV, as in HSE06. That is also its band gap.", "The transition across r²SCAN+U's least direct gap is forbidden or nearly so: its Kane energy 2|p|²/m is under 0.01 eV. No transition at that point up to 3.0 eV higher has a mean Kane energy of 1 eV.", "Some polarisation reaches 1 per μm at 1.81 eV, and at 1.98 eV all of them do, a spread of 0.17 eV. The first polarisation lies at 30° from a and the last at 42° from c, 72° apart. In between, the strongest absorption falls back to 0.91 per μm, at 1.84 eV.", "Up to 9 eV, the mean ε₂, smoothed by 0.1 eV, has peaks of 2.8 at 2.1 eV, 1.3 at 5.6 eV and 4.1 at 8.6 eV.", "Light of 589 nm lies above the direct gap, so the index there is the real part of a complex one, which we haven't tested and which can change fast with the wavelength. The mean index doesn't rise from 656 nm to 486, where it is 2.49 and 1.43, so it has no Abbe number.", "The mean indices, the absorption, its onsets and the efficiency are from n and k averaged over the three principal polarisations, whose permittivities are the eigenvalues of the complex tensor. The electronic permittivity is the mean of those eigenvalues in the static limit, and so needn't be the mean index squared. At 589 nm the three polarisations have indices of 1.83, 2.16 and 3.05, and coefficients 4πk/λ of 6.5, 4.2 and 41 per μm. The principal polarisations aren't all linear here, so their indices differ from those of linear ones, which give the birefringence. The onsets that are given for single polarisations are for linear ones, which needn't be these. Where the polarisations differ much, a real film or powder can be far from their mean, depending on its grains' size and orientation.", "Sunlight (AM1.5G) offers 25.1 mA/cm² above the band gap of 1.61 eV, of which a film 500 nm thick on a mirror, with no reflection at its front, absorbs 18.7. With only the radiative loss of a perfect absorber with that gap, a film's efficiency would be 22.5%. That is as uncertain as the absorption near the edge.", "The shift exceeds the gap that it corrects, so the strength of the absorption near the edge is uncertain. Where that absorption is strong, the index is uncertain too, even at long wavelengths. In a magnet one shift for all transitions is crude, and those within an ion's own shell, which colour many such crystals, are missing."]}, "run_times": {"this_property": ["HSE06 single point with band energies (74 atoms, 6 k-points, bands at 2 k-points, spin-polarised): 5.2 min on 32 vCPUs (Intel Xeon).", "r²SCAN+U single point with independent-particle optics (74 atoms, 48 k-points, 12-point k-mesh for the optics, 597 bands, k·p interpolation between the k-points, spin-polarised): 20 min on 16 vCPUs (Intel Xeon).", "r²SCAN+U single point with independent-particle optics (74 atoms, 48 k-points, 1 k-point for the optics, 171 empty bands, spin-polarised): 88 min on 16 vCPUs (Intel Xeon).", "Together these used 32 vCPU-hours."]}}